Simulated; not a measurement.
{"formula": "SrY2O4", "space_group": "Fd-3m", "property": "electronic permittivity and Born charges", "method": {"name": "HSE06 perturbation theory, with the ions held, on the structure from r²SCAN", "program": "dft", "known_error": "In our tests of HSE06 on 19 crystals without moments, the electronic permittivity was typically 2% from the measured one, and at worst 35% too low."}, "notes": ["The indices and the reflectance, at normal incidence, hold well below the gap and above the vibrations, and the polarisability is by Clausius and Mossotti's relation.", "Tensors have x along a and y in the plane of a and b, and a Born tensor is that of the atom at its site's listed position, with a row for each direction of the field.", "The structure's stability wasn't tested in HSE06.", "The remaining notes are on the crystal's structure and ground state.", "The gap in r²SCAN is typically 20 to 30% too narrow, by our tests."], "values": {"electronic_permittivity": 3.3, "refractive_index": 1.82, "principal_refractive_indices": [1.817, 1.817, 1.817], "birefringence": 0.0, "reflectance_below_the_gap": 0.084, "electronic_polarisability_Å3_per_formula_unit": 12.1, "electronic_permittivity_tensor": [[3.3, 0, 0], [0, 3.3, 0], [0, 0, 3.3]], "born_charges_e": [{"site": "Sr", "mean": 2.46}, {"site": "Y", "mean": 3.52, "tensor": [[3.52, 0.59, 0.59], [0.59, 3.52, 0.59], [0.59, 0.59, 3.52]]}, {"site": "O", "mean": -2.38, "tensor": [[-2.38, 0.02, 0.02], [0.02, -2.38, 0.02], [0.02, 0.02, -2.38]]}]}, "structure": {"origin_choice": 2, "cell": {"a": 9.78}, "sites": [["Sr", "8a", 0.125, 0.125, 0.125], ["Y", "16d", 0.5, 0.5, 0.5], ["O", "32e", 0.2669, 0.2669, 0.2669]], "relaxed_in": "r²SCAN", "starting_structure": "a calculated one from the Open Quantum Materials Database"}, "ground_state": {"method": "r²SCAN", "program": "dft", "energy_above_hull_meV_per_atom": 26, "magnetic_order": "none"}, "notes_on_the_results": {"notes": ["The remaining notes are on the crystal's structure and ground state.", "The crystal lies 26 meV per atom above another structure of this formula, a measured one (COD 2002282) in space group Pnma."]}, "run_times": {"this_property": ["HSE06 single point (14 atoms, 16 k-points): 11 s on 16 vCPUs (AMD EPYC).", "HSE06 DFPT permittivity and Born charges with their ground state (14 atoms, 16 k-points, further k-points of its own for the field's response): 31 s on 16 vCPUs (AMD EPYC).", "Together these used 11 vCPU-minutes."]}}